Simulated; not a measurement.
{"formula": "Ti2Se", "space_group": "Pnnm", "property": "orbital make-up of the electronic states", "method": {"name": "r²SCAN, with Löwdin's projections of the states", "program": "our DFT code", "known_error": "In our tests on 61 crystals, our DFT code and VASP agreed within 0.05 eV on a centre and 1 point on a share nine times in ten, but another choice of orbitals often changes a share by 10 to 60% of itself, and typically moves a centre by 0.1 eV, or by 0.3 for an early metal's d and 0.7 for a metal's p."}, "notes": ["Our DFT code projects the states on free atoms' orbitals, made orthogonal by Löwdin's method, and our own script averages over energy, so counts and shares are approximate.", "A shell's centre is the mean energy of the middle 80% of its filled states, over all its element's atoms, and its marks are the means around their 10% and 90% points. Its count includes its share of the bonds, so a formally empty shell has one too.", "Energies are from the Fermi level, and states are counted down to −17 eV. A shell may have gaps between its marks, so its centre is a mean and needn't be a level. Weight in a distant band can pull a mark far out, and the centre too.", "Densities of states are of both spins, and are converged to about 5%, except beside narrow peaks and in dips. Those at the Fermi level are averaged over about 0.1 eV, so beside a steep edge they take in its tail.", "The rest of the states lies in shells that aren't named, such as most elements' outer s, or in no orbital, as between the atoms. Most metals' empty p shells aren't projected on, so their neighbours' counts and shares take in part of that weight.", "These states are calculated without spin–orbit coupling, which would split Se 4p."], "caution": "The crystal's structure or ground state is in some doubt; see the notes after the results.", "values": {"filled_shells": {"Ti 3d": {"electrons_per_atom": 3.1, "centre_eV": -1.67, "lower_mark_eV": -5.8, "upper_mark_eV": -0.3}, "Se 4p": {"electrons_per_atom": 4.5, "centre_eV": -5.74, "lower_mark_eV": -7.2, "upper_mark_eV": -4.0}}, "states_at_the_fermi_level_per_eV_per_atom": 0.63, "mean_states_per_eV_per_atom_in_ranges_from_the_fermi_level": {"−1.5 to 0 eV": 0.92, "−0.3 to 0 eV": 0.82, "0 to 0.3 eV": 0.54, "0 to 1.5 eV": 0.83}, "shares_at_the_fermi_level_percent": {"Ti 3d": 91, "Se 4p": 3, "the rest": 6}, "states_at_the_fermi_level_per_eV_per_atom_of_its_element": {"Ti 3d": 0.86, "Se 4p": 0.051}}, "structure": {"cell": {"a": 11.722, "b": 14.488, "c": 3.439}, "sites": [["Ti", "4g", 0.0291, 0.1086, 0], ["Ti", "4g", 0.0867, 0.5765, 0], ["Ti", "4g", 0.3129, 0.7055, 0], ["Ti", "4g", 0.3554, 0.4795, 0], ["Ti", "4g", 0.3861, 0.9257, 0], ["Ti", "4g", 0.4069, 0.2382, 0], ["Se", "4g", 0.0662, 0.294, 0], ["Se", "4g", 0.1878, 0.8501, 0], ["Se", "4g", 0.2544, 0.0863, 0]], "relaxed_in": "r²SCAN", "starting_structure": "a measured one from the Crystallography Open Database"}, "ground_state": {"method": "r²SCAN", "program": "our DFT code", "energy_above_hull_meV_per_atom": 0, "magnetic_order": "antiferromagnetic", "kind_of_order_is_decided_in_this_method": false}, "notes_on_the_results": {"notes": ["Within 1.5 eV of the Fermi level the density of states, per eV and atom and averaged over about 0.1 eV, is highest (1.27) at the lower end of that range. Within 1.5 eV of the Fermi level it is lowest (0.50) at +0.30 eV.", "The remaining notes are on the crystal's structure and ground state.", "The magnetic order is undecided, since the lowest states are too close to rank with confidence. Only some starts reach its moments, and DFT often gives such a metal moments that the real one lacks, so this one's may not be real."]}, "run_times": {"this_property": ["Our DFT code, r²SCAN single point with density of states (72 atoms, 45 k-points, 300-point k-mesh for the density of states, spin-polarised): 41 min on 16 vCPUs (AMD EPYC)."]}}